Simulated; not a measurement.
{"material": "amorphous Mg₀.₆Al₀.₄O₁.₂ on 3C-SiC", "family": "amorphous insulators on silicon, germanium and other cubic channels", "design": {"channel": "3C-SiC", "host": "Mg", "guest": "Al", "share": 0.4, "nitrogen": 0}, "what": "one periodic stack of amorphous Mg₀.₆Al₀.₄O₁.₂ and 3C-SiC(001), with two interfaces", "formula": "Al18Mg27C60O74Si70", "method": "A stack is periodic, with two abrupt interfaces on 3C-SiC(001), and has no native oxide, interlayer, hydrogen or fixed charge. Both of the channel's faces end in Si. The insulator has just enough extra anions to take the electrons of the faces' cut bonds. The insulator was melted and quenched between the faces by the learned potential PET-MAD, with every mass set to 25 u, under restraints that keep the channel whole, its back bonds free of anions, the anions apart and the film unpolarised. Then r²SCAN relaxed it for up to about eight steps at one k-point, with the channel's inner planes held, and lined up the two sides by the potentials at their atoms. The insulator's edges are medians over 6 cells of the glass alone, which PET-MAD quenched and r²SCAN relaxed. They are from PBE0 with 1/ε∞ of exact exchange, in one snapshot of PET-MAD's zero-point and 300 K vibrations. The channel's edges are HSE06's at r²SCAN's lattice, with the valence edge raised as spin–orbit coupling raises r²SCAN's. The code is our DFT code, but for the channel's lattice and spin–orbit shift and the glass's ε∞, which are VASP's.", "check_against_measurements": {"summary": "This method failed its check, against internal photoemission from one group on 12 channels and photoemission from seven groups on silicon. Between channels, a change in the insulator's conduction edge over the channel's valence edge was 0.68 eV off (root mean square), where 0.5 was allowed and predicting no change gives 0.70. A change of insulator was 0.69 eV off for electrons, against 0.64, and 0.87 for holes, against 0.92. Without silica, both were about twice as far off as predicting no change. Against internal photoemission, the conduction edges of insulators other than silica lay 0.5 eV too low on silicon, on average, and 0.5 eV too high on germanium. Barriers for holes were 0.7 eV too high on average, and Al₂O₃'s and HfO₂'s on silicon 0.9 to 2.3 eV too high. Nine of the alloy channels weren't compared, SiGe among them. The channel's gap, which the barrier for electrons subtracts, is unchecked, as are the density, the permittivity and the bonds.", "properties": {}}, "caveats": ["The potential feels no long-range field, and it sets where the ions near the interface end up, and so the interface's dipole. Melting eight pairs again in r²SCAN moved their mean barriers by up to 0.7 eV, and the standard errors leave that out.", "A stack has a gap if r²SCAN gives it over 0.3 eV at its one k-point. The others are averaged in, and the mean is unsound if they are the majority.", "By our own rule, a cell is partly crystallised if its cations' strongest Bragg peak is over half a perfect crystal's. Glassy ones have 0.15 to 0.4 of it, and some lie between.", "The hybrid's gaps of these glasses can miss those of real films by about 2 eV either way. Silica's is 9.9 eV against a measured 8.9 (Afanas'ev and Stesmans, 2000)."], "this_stack": {"electron_barrier_ev": 2.028, "hole_barrier_ev": 2.15, "r2scan_gap_at_one_k_point_ev": 2.01}, "mean_of_all_stacks": {"electron_barrier_ev": 2.461, "hole_barrier_ev": 1.717, "percent_with_a_gap": 100.0}, "partly_crystallised": false, "strongest_bragg_peak_of_the_cations": 0.261, "mean_atom_of_the_channel_faces": {"bonds_to_insulator_anions": 2.1, "bonds_to_insulator_cations": 0.05, "bonds_along_the_face": 0.0, "share_with_under_four_bonds": 0.0}, "largest_force_left_ev_angstrom": 0.066, "quench_ps": 14.4, "structure_from_learned_potential": {"lattice_angstrom": [[8.708, 4.354, 0.0], [-4.354, 8.708, 0.0], [0.0, 0.0, 29.772]], "sites_fractional": [["Si", 0.0286, 0.9974, 0.4437], ["Si", 0.3114, 0.1041, 0.4347], ["Si", 0.2002, 0.404, 0.4324], ["Si", 0.481, 0.4853, 0.4399], ["Si", 0.3905, 0.7949, 0.4344], ["Si", 0.6716, 0.9028, 0.4416], ["Si", 0.5896, 0.2012, 0.4355], ["Si", 0.9132, 0.2899, 0.4496], ["Si", 0.8233, 0.6181, 0.4454], ["Si", 0.1132, 0.7027, 0.4343], ["C", 0.2506, 0.2497, 0.3998], ["C", 0.3508, 0.9495, 0.4001], ["C", 0.4498, 0.6443, 0.4025], ["C", 0.544, 0.3488, 0.4002], ["C", 0.645, 0.0487, 0.4018], ["C", 0.7535, 0.7574, 0.4064], ["C", 0.8499, 0.4497, 0.4103], ["C", 0.9527, 0.1449, 0.4077], ["C", 0.0566, 0.8542, 0.4019], ["C", 0.1523, 0.5533, 0.3985], ["Si", 0.0972, 0.1981, 0.366], ["Si", 0.201, 0.9014, 0.3639], ["Si", 0.3025, 0.5997, 0.3636], ["Si", 0.3995, 0.2997, 0.3635], ["Si", 0.5004, 0.9994, 0.3639], ["Si", 0.6028, 0.6988, 0.367], ["Si", 0.701, 0.4015, 0.3682], ["Si", 0.8015, 0.0984, 0.3674], ["Si", 0.9008, 0.8041, 0.3667], ["Si", 0.9961, 0.4994, 0.3666], ["C", 0.15, 0.05, 0.329], ["C", 0.45, 0.15, 0.329], ["C", 0.35, 0.45, 0.329], ["C", 0.65, 0.55, 0.329], ["C", 0.55, 0.85, 0.329], ["C", 0.85, 0.95, 0.329], ["C", 0.75, 0.25, 0.329], ["C", 0.05, 0.35, 0.329], ["C", 0.95, 0.65, 0.329], ["C", 0.25, 0.75, 0.329], ["Si", 0.0, 0.0, 0.2925], ["Si", 0.3, 0.1, 0.2925], ["Si", 0.2, 0.4, 0.2925], ["Si", 0.5, 0.5, 0.2925], ["Si", 0.4, 0.8, 0.2925], ["Si", 0.7, 0.9, 0.2925], ["Si", 0.6, 0.2, 0.2925], ["Si", 0.9, 0.3, 0.2925], ["Si", 0.8, 0.6, 0.2925], ["Si", 0.1, 0.7, 0.2925], ["C", 0.25, 0.25, 0.2559], ["C", 0.35, 0.95, 0.2559], ["C", 0.45, 0.65, 0.2559], ["C", 0.55, 0.35, 0.2559], ["C", 0.65, 0.05, 0.2559], ["C", 0.75, 0.75, 0.2559], ["C", 0.85, 0.45, 0.2559], ["C", 0.95, 0.15, 0.2559], ["C", 0.05, 0.85, 0.2559], ["C", 0.15, 0.55, 0.2559], ["Si", 0.1, 0.2, 0.2194], ["Si", 0.2, 0.9, 0.2194], ["Si", 0.3, 0.6, 0.2194], ["Si", 0.4, 0.3, 0.2194], ["Si", 0.5, 1.0, 0.2194], ["Si", 0.6, 0.7, 0.2194], ["Si", 0.7, 0.4, 0.2194], ["Si", 0.8, 0.1, 0.2194], ["Si", 0.9, 0.8, 0.2194], ["Si", 1.0, 0.5, 0.2194], ["C", 0.15, 0.05, 0.1828], ["C", 0.45, 0.15, 0.1828], ["C", 0.35, 0.45, 0.1828], ["C", 0.65, 0.55, 0.1828], ["C", 0.55, 0.85, 0.1828], ["C", 0.85, 0.95, 0.1828], ["C", 0.75, 0.25, 0.1828], ["C", 0.05, 0.35, 0.1828], ["C", 0.95, 0.65, 0.1828], ["C", 0.25, 0.75, 0.1828], ["Si", 0.0, 0.0, 0.1462], ["Si", 0.3, 0.1, 0.1462], ["Si", 0.2, 0.4, 0.1462], ["Si", 0.5, 0.5, 0.1462], ["Si", 0.4, 0.8, 0.1462], ["Si", 0.7, 0.9, 0.1462], ["Si", 0.6, 0.2, 0.1462], ["Si", 0.9, 0.3, 0.1462], ["Si", 0.8, 0.6, 0.1462], ["Si", 0.1, 0.7, 0.1462], ["C", 0.25, 0.25, 0.1097], ["C", 0.35, 0.95, 0.1097], ["C", 0.45, 0.65, 0.1097], ["C", 0.55, 0.35, 0.1097], ["C", 0.65, 0.05, 0.1097], ["C", 0.75, 0.75, 0.1097], ["C", 0.85, 0.45, 0.1097], ["C", 0.95, 0.15, 0.1097], ["C", 0.05, 0.85, 0.1097], ["C", 0.15, 0.55, 0.1097], ["Si", 0.1012, 0.2065, 0.071], ["Si", 0.2009, 0.9036, 0.0758], ["Si", 0.2986, 0.599, 0.0745], ["Si", 0.3986, 0.3016, 0.0694], ["Si", 0.5006, 0.003, 0.0732], ["Si", 0.5981, 0.6963, 0.0754], ["Si", 0.6971, 0.396, 0.0709], ["Si", 0.8001, 0.1037, 0.0728], ["Si", 0.8993, 0.8018, 0.0765], ["Si", 0.9993, 0.4987, 0.073], ["C", 0.1569, 0.0506, 0.0381], ["C", 0.4537, 0.1499, 0.0302], ["C", 0.3408, 0.4591, 0.0332], ["C", 0.6383, 0.5498, 0.0365], ["C", 0.5516, 0.8459, 0.0406], ["C", 0.8511, 0.948, 0.0403], ["C", 0.7517, 0.2476, 0.031], ["C", 0.0469, 0.3596, 0.03], ["C", 0.9474, 0.6545, 0.0407], ["C", 0.2492, 0.7521, 0.041], ["Si", 0.0026, 0.997, 0.007], ["Si", 0.304, 0.0761, 0.9976], ["Si", 0.1873, 0.4393, 0.9928], ["Si", 0.4856, 0.5131, 0.9957], ["Si", 0.4013, 0.7982, 0.0074], ["Si", 0.7051, 0.8855, 0.0062], ["Si", 0.6181, 0.1692, 0.992], ["Si", 0.8952, 0.3082, 0.9898], ["Si", 0.7937, 0.6099, 0.0076], ["Si", 0.0932, 0.7192, 0.0079], ["Al", 0.9715, 0.3031, 0.7643], ["O", 0.434, 0.1276, 0.8727], ["Mg", 0.4165, 0.6654, 0.6113], ["Mg", 0.2811, 0.7918, 0.7041], ["O", 0.8329, 0.5957, 0.5749], ["O", 0.1437, 0.0979, 0.5774], ["Al", 0.9451, 0.4956, 0.6088], ["Al", 0.1199, 0.6819, 0.9046], ["Mg", 0.0844, 0.96, 0.766], ["O", 0.43, 0.1611, 0.6138], ["O", 0.2909, 0.6253, 0.8886], ["O", 0.7891, 0.7471, 0.7199], ["O", 0.0797, 0.5803, 0.636], ["O", 0.322, 0.2827, 0.5481], ["Mg", 0.6602, 0.5194, 0.5343], ["O", 0.9667, 0.129, 0.977], ["Mg", 0.0891, 0.2182, 0.928], ["O", 0.1089, 0.1178, 0.8694], ["O", 0.3714, 0.9577, 0.5417], ["O", 0.7887, 0.609, 0.8009], ["O", 0.978, 0.9294, 0.4902], ["O", 0.8144, 0.0777, 0.8745], ["O", 0.3291, 0.4519, 0.4621], ["O", 0.621, 0.6228, 0.8935], ["O", 0.4465, 0.6735, 0.9726], ["O", 0.6202, 0.3787, 0.5853], ["Mg", 0.5285, 0.0957, 0.6636], ["O", 0.1457, 0.5854, 0.8065], ["Al", 0.4625, 0.6886, 0.9068], ["O", 0.7519, 0.1398, 0.5706], ["O", 0.6395, 0.9576, 0.8003], ["Mg", 0.7957, 0.0883, 0.8049], ["O", 0.4485, 0.857, 0.8921], ["Mg", 0.7828, 0.8071, 0.7896], ["O", 0.9355, 0.2119, 0.5006], ["Mg", 0.9554, 0.5312, 0.8305], ["Mg", 0.6317, 0.5276, 0.8362], ["O", 0.7499, 0.8578, 0.5692], ["Al", 0.1061, 0.7524, 0.6171], ["O", 0.2746, 0.5679, 0.7183], ["Mg", 0.2596, 0.1555, 0.7197], ["O", 0.7572, 0.6539, 0.4932], ["O", 0.4668, 0.1474, 0.726], ["Al", 0.7833, 0.1233, 0.5139], ["O", 0.4912, 0.7873, 0.7239], ["Al", 0.986, 0.9797, 0.868], ["O", 0.0761, 0.7558, 0.73], ["O", 0.1744, 0.2567, 0.6678], ["O", 0.5249, 0.8374, 0.4642], ["Al", 0.4425, 0.3329, 0.5902], ["O", 0.1249, 0.1938, 0.7706], ["O", 0.0733, 0.3655, 0.4653], ["Al", 0.1206, 0.589, 0.7483], ["Al", 0.759, 0.2685, 0.6151], ["Al", 0.0718, 0.2067, 0.6212], ["O", 0.661, 0.2404, 0.6667], ["Al", 0.2931, 0.5289, 0.8364], ["O", 0.9067, 0.1523, 0.6383], ["Mg", 0.4689, 0.9687, 0.7599], ["O", 0.0467, 0.8557, 0.98], ["O", 0.7129, 0.9715, 0.4899], ["O", 0.2641, 0.1331, 0.9488], ["O", 0.7528, 0.7478, 0.9782], ["O", 0.1053, 0.8609, 0.8929], ["Al", 0.1426, 0.2494, 0.8296], ["Mg", 0.7968, 0.5484, 0.7368], ["Mg", 0.8143, 0.116, 0.695], ["O", 0.0835, 0.7731, 0.5599], ["O", 0.6331, 0.2302, 0.942], ["Mg", 0.4599, 0.588, 0.7456], ["O", 0.547, 0.6781, 0.5617], ["Mg", 0.7924, 0.5219, 0.9112], ["O", 0.6121, 0.48, 0.7217], ["O", 0.4011, 0.4678, 0.6287], ["O", 0.9354, 0.9919, 0.7245], ["Mg", 0.6174, 0.4649, 0.6539], ["O", 0.9635, 0.8427, 0.6419], ["O", 0.4497, 0.5523, 0.809], ["O", 0.9701, 0.5995, 0.8908], ["O", 0.6805, 0.9601, 0.668], ["O", 0.7266, 0.3765, 0.8659], ["O", 0.3521, 0.9249, 0.9774], ["Mg", 0.6134, 0.2841, 0.7302], ["O", 0.9855, 0.6528, 0.465], ["Mg", 0.8315, 0.9808, 0.6111], ["O", 0.9032, 0.3055, 0.9322], ["Mg", 0.3892, 0.2901, 0.9092], ["O", 0.8059, 0.2289, 0.7541], ["Al", 0.7622, 0.238, 0.9], ["O", 0.2498, 0.7569, 0.4642], ["O", 0.6564, 0.0104, 0.9755], ["Mg", 0.9051, 0.7592, 0.5279], ["Mg", 0.1712, 0.9164, 0.5266], ["O", 0.2748, 0.7809, 0.6386], ["O", 0.1395, 0.6045, 0.9708], ["O", 0.94, 0.9317, 0.8131], ["O", 0.8205, 0.4256, 0.6436], ["Al", 0.7006, 0.7063, 0.5933], ["Al", 0.9404, 0.8324, 0.6994], ["O", 0.9863, 0.4669, 0.7391], ["Mg", 0.5562, 0.8681, 0.532], ["O", 0.8331, 0.4802, 0.9771], ["Al", 0.326, 0.1076, 0.5694], ["O", 0.1801, 0.0593, 0.4666], ["O", 0.5791, 0.4719, 0.4807], ["Mg", 0.1145, 0.28, 0.5304], ["O", 0.7215, 0.2369, 0.4678], ["O", 0.0292, 0.3511, 0.5857], ["O", 0.268, 0.3565, 0.8514], ["O", 0.4789, 0.4269, 0.9515], ["O", 0.4496, 0.1506, 0.4626], ["O", 0.6189, 0.6778, 0.6457], ["Al", 0.6386, 0.7975, 0.6897], ["O", 0.27, 0.9599, 0.7423], ["Mg", 0.2246, 0.4574, 0.6619], ["Mg", 0.5693, 0.9884, 0.8646], ["Mg", 0.2988, 0.9928, 0.8975], ["O", 0.2014, 0.3732, 0.9448], ["O", 0.983, 0.3341, 0.8226]]}, "structure_after_r2scan": {"lattice_angstrom": [[8.708, 4.354, 0.0], [-4.354, 8.708, 0.0], [0.0, 0.0, 29.772]], "sites_fractional": [["Si", 0.0293, 0.9963, 0.4438], ["Si", 0.3116, 0.1038, 0.4343], ["Si", 0.2026, 0.4036, 0.4323], ["Si", 0.4834, 0.4857, 0.439], ["Si", 0.3917, 0.7946, 0.4341], ["Si", 0.6736, 0.9021, 0.4415], ["Si", 0.59, 0.2006, 0.4355], ["Si", 0.9161, 0.2894, 0.4492], ["Si", 0.8228, 0.6174, 0.4454], ["Si", 0.1139, 0.7019, 0.434], ["C", 0.2512, 0.2494, 0.3994], ["C", 0.3513, 0.9493, 0.3999], ["C", 0.4498, 0.6444, 0.4019], ["C", 0.545, 0.3481, 0.3999], ["C", 0.6458, 0.0483, 0.4017], ["C", 0.7536, 0.7567, 0.4061], ["C", 0.8508, 0.4494, 0.4102], ["C", 0.9534, 0.1439, 0.4075], ["C", 0.0571, 0.8535, 0.4016], ["C", 0.1533, 0.5525, 0.3984], ["Si", 0.0977, 0.1978, 0.3661], ["Si", 0.2012, 0.9015, 0.3641], ["Si", 0.3028, 0.5994, 0.3637], ["Si", 0.4002, 0.2997, 0.3635], ["Si", 0.5009, 0.9994, 0.3641], ["Si", 0.6031, 0.6993, 0.3671], ["Si", 0.7018, 0.4012, 0.3683], ["Si", 0.8017, 0.0984, 0.3677], ["Si", 0.9012, 0.8038, 0.3668], ["Si", 0.9966, 0.4995, 0.3669], ["C", 0.15, 0.05, 0.329], ["C", 0.45, 0.15, 0.329], ["C", 0.35, 0.45, 0.329], ["C", 0.65, 0.55, 0.329], ["C", 0.55, 0.85, 0.329], ["C", 0.85, 0.95, 0.329], ["C", 0.75, 0.25, 0.329], ["C", 0.05, 0.35, 0.329], ["C", 0.95, 0.65, 0.329], ["C", 0.25, 0.75, 0.329], ["Si", 0.0, 0.0, 0.2925], ["Si", 0.3, 0.1, 0.2925], ["Si", 0.2, 0.4, 0.2925], ["Si", 0.5, 0.5, 0.2925], ["Si", 0.4, 0.8, 0.2925], ["Si", 0.7, 0.9, 0.2925], ["Si", 0.6, 0.2, 0.2925], ["Si", 0.9, 0.3, 0.2925], ["Si", 0.8, 0.6, 0.2925], ["Si", 0.1, 0.7, 0.2925], ["C", 0.25, 0.25, 0.2559], ["C", 0.35, 0.95, 0.2559], ["C", 0.45, 0.65, 0.2559], ["C", 0.55, 0.35, 0.2559], ["C", 0.65, 0.05, 0.2559], ["C", 0.75, 0.75, 0.2559], ["C", 0.85, 0.45, 0.2559], ["C", 0.95, 0.15, 0.2559], ["C", 0.05, 0.85, 0.2559], ["C", 0.15, 0.55, 0.2559], ["Si", 0.1, 0.2, 0.2194], ["Si", 0.2, 0.9, 0.2194], ["Si", 0.3, 0.6, 0.2194], ["Si", 0.4, 0.3, 0.2194], ["Si", 0.5, 1.0, 0.2194], ["Si", 0.6, 0.7, 0.2194], ["Si", 0.7, 0.4, 0.2194], ["Si", 0.8, 0.1, 0.2194], ["Si", 0.9, 0.8, 0.2194], ["Si", 1.0, 0.5, 0.2194], ["C", 0.15, 0.05, 0.1828], ["C", 0.45, 0.15, 0.1828], ["C", 0.35, 0.45, 0.1828], ["C", 0.65, 0.55, 0.1828], ["C", 0.55, 0.85, 0.1828], ["C", 0.85, 0.95, 0.1828], ["C", 0.75, 0.25, 0.1828], ["C", 0.05, 0.35, 0.1828], ["C", 0.95, 0.65, 0.1828], ["C", 0.25, 0.75, 0.1828], ["Si", 0.0, 0.0, 0.1462], ["Si", 0.3, 0.1, 0.1462], ["Si", 0.2, 0.4, 0.1462], ["Si", 0.5, 0.5, 0.1462], ["Si", 0.4, 0.8, 0.1462], ["Si", 0.7, 0.9, 0.1462], ["Si", 0.6, 0.2, 0.1462], ["Si", 0.9, 0.3, 0.1462], ["Si", 0.8, 0.6, 0.1462], ["Si", 0.1, 0.7, 0.1462], ["C", 0.25, 0.25, 0.1097], ["C", 0.35, 0.95, 0.1097], ["C", 0.45, 0.65, 0.1097], ["C", 0.55, 0.35, 0.1097], ["C", 0.65, 0.05, 0.1097], ["C", 0.75, 0.75, 0.1097], ["C", 0.85, 0.45, 0.1097], ["C", 0.95, 0.15, 0.1097], ["C", 0.05, 0.85, 0.1097], ["C", 0.15, 0.55, 0.1097], ["Si", 0.1015, 0.2056, 0.0707], ["Si", 0.2013, 0.9028, 0.0752], ["Si", 0.2986, 0.5989, 0.0744], ["Si", 0.3986, 0.301, 0.0692], ["Si", 0.5007, 0.0021, 0.0726], ["Si", 0.5983, 0.696, 0.0752], ["Si", 0.6976, 0.3957, 0.0706], ["Si", 0.7999, 0.1031, 0.0723], ["Si", 0.8997, 0.8012, 0.0761], ["Si", 0.9994, 0.4984, 0.0727], ["C", 0.1567, 0.0496, 0.0377], ["C", 0.4533, 0.149, 0.0298], ["C", 0.3412, 0.4585, 0.0336], ["C", 0.6396, 0.5497, 0.0366], ["C", 0.5513, 0.8444, 0.0403], ["C", 0.8506, 0.9472, 0.0401], ["C", 0.7509, 0.247, 0.0306], ["C", 0.0471, 0.3584, 0.0301], ["C", 0.9478, 0.654, 0.0403], ["C", 0.2493, 0.751, 0.0405], ["Si", 0.0021, 0.9958, 0.0066], ["Si", 0.3042, 0.0744, 0.9969], ["Si", 0.1883, 0.4363, 0.9932], ["Si", 0.487, 0.5108, 0.9965], ["Si", 0.4017, 0.7957, 0.0068], ["Si", 0.7047, 0.8845, 0.006], ["Si", 0.6173, 0.1688, 0.9911], ["Si", 0.8958, 0.3061, 0.9898], ["Si", 0.7943, 0.6089, 0.007], ["Si", 0.0934, 0.7178, 0.0072], ["Al", 0.9765, 0.292, 0.7644], ["O", 0.4351, 0.1167, 0.8713], ["Mg", 0.4232, 0.6579, 0.6122], ["Mg", 0.2851, 0.7813, 0.7044], ["O", 0.8382, 0.59, 0.5745], ["O", 0.1483, 0.091, 0.5769], ["Al", 0.9499, 0.4887, 0.6084], ["Al", 0.1213, 0.6704, 0.9047], ["Mg", 0.0895, 0.9488, 0.7662], ["O", 0.4375, 0.1535, 0.6133], ["O", 0.2922, 0.614, 0.8887], ["O", 0.7937, 0.7386, 0.7205], ["O", 0.087, 0.5719, 0.6345], ["O", 0.3265, 0.2773, 0.5484], ["Mg", 0.6632, 0.5156, 0.5341], ["O", 0.9671, 0.1281, 0.9766], ["Mg", 0.0909, 0.2161, 0.9272], ["O", 0.1114, 0.1072, 0.8694], ["O", 0.3757, 0.9531, 0.5411], ["O", 0.791, 0.5979, 0.8012], ["O", 0.9801, 0.9291, 0.4905], ["O", 0.8199, 0.0671, 0.8753], ["O", 0.3328, 0.4501, 0.4614], ["O", 0.621, 0.6104, 0.8935], ["O", 0.4461, 0.6693, 0.9723], ["O", 0.6248, 0.3721, 0.5848], ["Mg", 0.535, 0.0869, 0.6633], ["O", 0.1477, 0.5732, 0.8067], ["Al", 0.4628, 0.6781, 0.9065], ["O", 0.7573, 0.1342, 0.5705], ["O", 0.6438, 0.9464, 0.8006], ["Mg", 0.8004, 0.0779, 0.8053], ["O", 0.4486, 0.8457, 0.8909], ["Mg", 0.7869, 0.7962, 0.7904], ["O", 0.9356, 0.2134, 0.5004], ["Mg", 0.9567, 0.5176, 0.8308], ["Mg", 0.6329, 0.5164, 0.8358], ["O", 0.7552, 0.8522, 0.5691], ["Al", 0.1122, 0.7449, 0.6167], ["O", 0.2784, 0.5571, 0.7184], ["Mg", 0.2653, 0.1446, 0.7194], ["O", 0.7599, 0.6541, 0.4936], ["O", 0.4727, 0.1358, 0.7255], ["Al", 0.7852, 0.1217, 0.5137], ["O", 0.4962, 0.7763, 0.724], ["Al", 0.9901, 0.9688, 0.8682], ["O", 0.0798, 0.744, 0.7303], ["O", 0.1816, 0.2478, 0.6671], ["O", 0.5264, 0.8365, 0.4637], ["Al", 0.448, 0.3261, 0.5905], ["O", 0.1312, 0.185, 0.7703], ["O", 0.0753, 0.364, 0.4648], ["Al", 0.1242, 0.5775, 0.7485], ["Al", 0.7649, 0.2616, 0.6149], ["Al", 0.0766, 0.1997, 0.6211], ["O", 0.6671, 0.2321, 0.6665], ["Al", 0.2944, 0.5174, 0.8368], ["O", 0.9125, 0.1445, 0.6382], ["Mg", 0.4737, 0.9582, 0.7599], ["O", 0.0463, 0.855, 0.9797], ["O", 0.7161, 0.9693, 0.4897], ["O", 0.2658, 0.129, 0.9476], ["O", 0.7526, 0.7469, 0.9779], ["O", 0.1082, 0.8492, 0.8926], ["Al", 0.1476, 0.2379, 0.8295], ["Mg", 0.8003, 0.5389, 0.7372], ["Mg", 0.8208, 0.1067, 0.6949], ["O", 0.0889, 0.7679, 0.5596], ["O", 0.6324, 0.2238, 0.9401], ["Mg", 0.4635, 0.5774, 0.7457], ["O", 0.5521, 0.6741, 0.5621], ["Mg", 0.793, 0.51, 0.911], ["O", 0.6163, 0.47, 0.722], ["O", 0.4072, 0.4602, 0.6292], ["O", 0.9431, 0.9828, 0.7239], ["Mg", 0.6236, 0.4568, 0.6541], ["O", 0.969, 0.8328, 0.642], ["O", 0.4505, 0.5411, 0.8092], ["O", 0.971, 0.5886, 0.8906], ["O", 0.6855, 0.9504, 0.668], ["O", 0.7302, 0.3646, 0.8642], ["O", 0.354, 0.9231, 0.9769], ["Mg", 0.6184, 0.2735, 0.7303], ["O", 0.9857, 0.6528, 0.4643], ["Mg", 0.8384, 0.9737, 0.611], ["O", 0.9025, 0.3036, 0.9318], ["Mg", 0.3957, 0.2785, 0.9098], ["O", 0.8107, 0.2174, 0.7543], ["Al", 0.7657, 0.2286, 0.8995], ["O", 0.2509, 0.7554, 0.4634], ["O", 0.6566, 0.0092, 0.9752], ["Mg", 0.9093, 0.7556, 0.528], ["Mg", 0.1745, 0.9135, 0.5269], ["O", 0.2802, 0.7735, 0.6387], ["O", 0.1394, 0.6021, 0.9702], ["O", 0.9438, 0.9211, 0.8132], ["O", 0.826, 0.4184, 0.643], ["Al", 0.7064, 0.7008, 0.5935], ["Al", 0.9457, 0.8223, 0.6996], ["O", 0.9897, 0.4557, 0.7391], ["Mg", 0.562, 0.863, 0.5323], ["O", 0.8342, 0.4784, 0.9769], ["Al", 0.3309, 0.1021, 0.5693], ["O", 0.1808, 0.0594, 0.4662], ["O", 0.5849, 0.4774, 0.4789], ["Mg", 0.1186, 0.2732, 0.5303], ["O", 0.7203, 0.2354, 0.4682], ["O", 0.0325, 0.3428, 0.5854], ["O", 0.2698, 0.3459, 0.8525], ["O", 0.4842, 0.4188, 0.9536], ["O", 0.4493, 0.1503, 0.4619], ["O", 0.6251, 0.6696, 0.6459], ["Al", 0.6438, 0.7884, 0.6901], ["O", 0.2746, 0.9489, 0.7424], ["Mg", 0.2297, 0.4488, 0.6618], ["Mg", 0.5701, 0.9773, 0.8643], ["Mg", 0.3006, 0.9831, 0.8976], ["O", 0.2038, 0.3688, 0.9456], ["O", 0.9872, 0.3213, 0.8225]]}, "definitions": "The barrier for holes is the channel's valence edge less the insulator's, and that for electrons is the insulator's conduction edge less the channel's. By our own rule, the glass's valence edge passes over one filled level for every 20 anions, which in oxides usually puts it 0.2 to 0.7 eV under the highest, and with nitrogen can put it further. Its conduction edge passes over up to as many empty levels that are spread over fewer than ten atoms.", "run_times": ["r²SCAN and HSE06 on the channel's crystal in our DFT code (8 atoms): 9 s on 16 vCPUs (AMD EPYC).", "melt, quench and vibrations of the glass with PET-MAD, 6 runs (132 atoms): 1,480 to 3,333 s each on 4 vCPUs (AMD EPYC, Intel Xeon).", "r²SCAN relaxation of the glass in our DFT code, 6 runs (132 atoms): 103 to 296 s each on 16 vCPUs (AMD EPYC).", "levels of the glass in our DFT code, once with HSE06 and twice with dielectric-dependent PBE0, 6 runs (132 atoms): 271 to 443 s each on 16 vCPUs (AMD EPYC).", "melt and quench of the insulator on the channel with PET-MAD, 10 runs (249 atoms): 792 to 1,650 s each on 16 vCPUs (AMD EPYC, Intel Xeon).", "r²SCAN relaxation of the stack in our DFT code, 10 runs (249 atoms): 67 to 174 s each on 16 vCPUs (AMD EPYC, Intel Xeon)."]}